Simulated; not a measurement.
{"material": "amorphous SiO₂/largely crystalline HfO₂ with an oxide layer of 75% Ac and 25% Eu", "family": "dipole layers between amorphous silica and largely crystalline hafnia", "design": {"dopant": "Eu", "codopant": "Ac", "share": 75}, "added_cations_1e14_per_cm2": {"Ac": 5.44, "Eu": 1.81}, "method": "Learned potentials made this structure. NEP89 quenched the two films, and PET-MAD relaxed them, and then, with every mass set to 25 u, melted the middle of the stack at 5000 K, held it at 3200 K for 4.5 ps, cooled it to 1400 K in 9 ps and then to 100 K, and relaxed it. r²SCAN in VASP at 420 eV (PAW, Γ point, dipole correction) then relaxed it for up to 12 steps, towards 0.12 eV/Å. Atoms tagged 0 stayed where the potentials put them, and those tagged 2 moved as one body. A threshold shift is the vacuum step of a blank, which is the same stack with a layer of HfO₂, less this stack's. The learned potential is poor for open 4f shells, so it melted Y in place of Eu, and only the DFT relaxation tells the two apart. There Eu is trivalent, with its 4f electrons held in the core, so their levels are left out of the gap. Our DFT code has no PAW file of Eu, Gd or Yb with 4f in the core, so VASP calculated these cells. The undoped ones are our DFT code's.", "check_against_measurements": "This method missed its check: for six elements, differences between mean shifts were 0.32 V off, where 0.25 was allowed and predicting no change gives 0.44. That supports a large change's direction, and not its size. The other quantities are unchecked. No measured shift was compared for Ac. No measured shift was compared for Eu.", "limits": "There is no silicon channel, gate metal or fixed charge, and the layer was put at the interface by hand. The potentials have no explicit long-range electrostatics. PET-MAD's energies favour large dipoles more than r²SCAN's do, so it probably exaggerates differences between layers. The slab's free faces can set its gap. The melt's height is fixed by an assumed volume for each oxide, which the added thickness mostly repeats.", "note": "This is one small glass. Its step scatters from glass to glass by 0.6 to 1.2 V, depending on the layer, so only the mean of many is a prediction. A state's shares are of its weight inside VASP's PAW spheres, and another division would give other shares.", "zero_of_the_shifts": "The blank only adds HfO₂ to HfO₂, which should shift nothing, yet its vacuum step lies 0.26 ± 0.05 V from that of the stack with no layer, for an unknown cause. So the zero of these shifts is unsure by about that much, and those from the blank were mostly more negative than the measured ones.", "threshold_shift_of_all_cells_V": {"mean": -0.591, "standard_error": 0.068, "cells": 127, "mean_from_the_stack_with_no_layer": -0.326}, "r2SCAN": {"vacuum_step_hafnia_less_silica_eV": 0.394, "slab_gap_eV": 3.452, "highest_filled_state_shares": {"Si": 0.0, "O": 0.9, "Hf": 0.08, "Eu": 0.01, "Ac": 0.0}, "lowest_empty_state_shares": {"Si": 0.24, "O": 0.5, "Hf": 0.0, "Eu": 0.02, "Ac": 0.23}, "threshold_shift_V": -1.766, "largest_force_left_eV_per_angstrom": 1.301, "dopants": {"Ac": {"effective_coordination_number": 5.45, "oxygen_bond_angstrom": 2.518, "share_of_its_oxygens_on_Si": 0.67, "share_of_its_oxygens_on_Hf": 0.43}, "Eu": {"effective_coordination_number": 4.83, "oxygen_bond_angstrom": 2.306, "share_of_its_oxygens_on_Si": 0.82, "share_of_its_oxygens_on_Hf": 0.18}}, "Si_O_Si_bridges": 38, "oxygens_on_one_Si": 20, "O_O_bonds": 0}, "structure_from_the_learned_potentials": {"cell_angstrom": [10.5, 10.5, 30.0], "elements": "Si Si Si O Si O Si O O O O Si Si Si Si O O Si O Si Si O O Si O Si O O Si O O Si O Si O Si Si O Si Si Si O O O O O O O O Si O O O O Si O O O O O O O O O O O O O O O O O O Hf Hf O O O O O O O O O Hf O O O O O O O O Hf O O O Hf O Hf O O Hf O Hf Hf Hf O O O Hf O O Hf Hf O O Hf O O Hf Hf O O O Hf Hf O O Hf Hf O Hf O O O O Hf Hf O O Hf O O O Eu O O O Ac O O O O Eu Ac O Ac O Ac O Ac O Ac", "tags": "10111100011101110101110110100110100001000111000001010100100100000101011121111211211122212221211122121122112222222211222211212111121121211212122111111111111111111111", "positions_angstrom": [[9.903, 9.14, 14.662], [4.583, 10.281, 6.301], [4.441, 6.12, 10.774], [2.01, 8.385, 12.53], [0.777, 9.247, 11.933], [8.406, 3.9, 10.231], [7.96, 3.932, 8.686], [3.571, 0.845, 5.543], [2.392, 4.998, 7.805], [2.349, 6.458, 18.462], [5.675, 6.759, 9.871], [7.288, 7.509, 14.371], [2.43, 1.911, 6.06], [2.848, 5.301, 17.335], [4.783, 2.952, 10.649], [3.096, 0.477, 9.956], [4.439, 0.126, 7.904], [2.687, 1.061, 11.409], [9.932, 1.533, 7.559], [0.876, 3.555, 13.884], [7.201, 0.917, 11.125], [4.448, 6.799, 12.196], [4.771, 2.489, 9.081], [3.564, 1.819, 13.969], [4.94, 4.55, 10.913], [3.667, 1.329, 8.705], [3.055, 6.238, 9.953], [2.744, 3.464, 5.631], [8.448, 7.494, 6.857], [7.199, 7.715, 12.758], [3.74, 0.763, 12.604], [3.612, 7.319, 6.588], [3.538, 6.029, 16.017], [7.721, 10.218, 6.119], [0.664, 5.128, 5.939], [2.115, 6.365, 8.636], [6.062, 6.389, 8.326], [7.762, 0.74, 12.61], [2.249, 4.91, 6.18], [8.604, 1.15, 8.413], [9.87, 1.815, 5.955], [3.148, 2.67, 11.113], [0.153, 8.682, 10.479], [9.152, 6.429, 10.652], [9.361, 3.34, 5.618], [0.924, 1.578, 5.49], [7.606, 2.42, 8.228], [9.434, 7.773, 8.135], [8.337, 8.736, 5.817], [9.952, 7.43, 9.688], [4.711, 6.505, 7.466], [6.155, 2.292, 11.195], [7.852, 10.403, 7.732], [10.083, 9.248, 13.026], [9.651, 4.77, 6.361], [9.295, 4.494, 7.934], [0.66, 6.346, 9.266], [6.132, 10.405, 5.774], [3.072, 6.178, 5.531], [1.407, 5.08, 13.741], [4.128, 8.732, 6.001], [7.008, 7.414, 7.551], [8.808, 6.131, 6.027], [6.715, 4.896, 8.316], [2.352, 7.602, 7.597], [1.252, 0.356, 11.684], [8.712, 0.802, 5.376], [4.631, 2.978, 14.024], [2.51, 1.845, 7.687], [8.533, 0.992, 10.045], [0.557, 8.138, 15.268], [10.351, 3.303, 12.585], [8.618, 1.699, 24.551], [3.218, 6.915, 20.408], [5.738, 9.131, 19.433], [2.121, 8.648, 20.078], [1.645, 3.242, 19.022], [8.588, 3.45, 22.596], [7.52, 3.489, 13.709], [7.399, 5.524, 20.184], [0.934, 8.685, 24.624], [1.742, 1.475, 20.809], [4.849, 7.218, 18.95], [6.978, 0.35, 19.499], [4.743, 5.187, 23.081], [8.622, 8.691, 24.56], [8.585, 10.438, 22.604], [1.372, 4.735, 17.03], [5.862, 3.44, 22.784], [3.372, 1.692, 24.563], [8.591, 6.949, 22.595], [4.311, 1.753, 20.944], [0.618, 6.943, 22.795], [2.848, 3.135, 20.586], [4.006, 4.425, 18.09], [1.985, 0.358, 17.527], [3.374, 8.682, 24.551], [7.332, 6.94, 24.177], [9.788, 10.442, 18.622], [9.998, 5.195, 23.082], [3.302, 8.609, 16.479], [5.736, 9.292, 17.386], [7.327, 3.445, 24.177], [3.339, 6.921, 22.603], [5.01, 7.51, 16.73], [2.964, 10.472, 20.609], [9.998, 8.69, 23.094], [3.333, 10.444, 22.606], [3.334, 3.431, 22.597], [3.372, 5.178, 24.557], [9.999, 1.693, 23.089], [0.932, 1.693, 24.619], [0.929, 5.193, 24.615], [7.33, 10.442, 24.185], [6.77, 1.645, 17.976], [2.007, 5.229, 20.668], [0.61, 3.443, 22.798], [2.083, 10.438, 24.194], [6.183, 8.688, 24.608], [0.612, 10.44, 22.811], [8.836, 6.991, 20.448], [5.715, 5.185, 19.092], [6.177, 5.191, 24.606], [9.911, 0.109, 15.303], [8.619, 5.199, 24.548], [0.665, 5.037, 19.121], [3.842, 0.052, 16.966], [4.177, 10.429, 19.028], [4.538, 8.71, 21.021], [2.082, 6.934, 24.188], [8.818, 10.33, 20.309], [9.876, 8.71, 21.001], [4.742, 1.692, 23.087], [7.546, 8.451, 19.975], [6.18, 1.698, 24.61], [10.045, 6.792, 18.868], [8.462, 8.424, 14.999], [4.75, 8.686, 23.084], [8.465, 3.632, 20.394], [5.858, 10.442, 22.8], [3.64, 0.678, 15.077], [2.082, 3.439, 24.186], [5.864, 6.937, 22.786], [4.591, 5.243, 20.814], [7.389, 5.924, 14.568], [2.145, 6.999, 14.321], [9.216, 1.763, 20.822], [9.547, 3.758, 18.762], [7.895, 2.12, 16.415], [6.15, 3.935, 15.557], [5.801, 7.995, 14.915], [6.746, 3.297, 19.09], [10.484, 3.051, 15.124], [6.214, 10.217, 10.732], [8.801, 1.834, 14.201], [0.216, 4.136, 10.522], [5.11, 1.743, 17.073], [0.237, 2.019, 17.382], [2.072, 2.43, 13.716], [7.384, 5.222, 12.192], [9.835, 5.119, 20.944], [5.29, 9.111, 12.504], [6.18, 5.879, 17.219], [0.895, 8.656, 17.85]]}, "structure_after_r2SCAN": {"cell_angstrom": [10.5, 10.5, 30.0], "elements": "Si Si Si O Si O Si O O O O Si Si Si Si O O Si O Si Si O O Si O Si O O Si O O Si O Si O Si Si O Si Si Si O O O O O O O O Si O O O O Si O O O O O O O O O O O O O O O O O O Hf Hf O O O O O O O O O Hf O O O O O O O O Hf O O O Hf O Hf O O Hf O Hf Hf Hf O O O Hf O O Hf Hf O O Hf O O Hf Hf O O O Hf Hf O O Hf Hf O Hf O O O O Hf Hf O O Hf O O O Eu O O O Ac O O O O Eu Ac O Ac O Ac O Ac O Ac", "tags": "10111100011101110101110110100110100001000111000001010100100100000101011121111211211122212221211122121122112222222211222211212111121121211212122111111111111111111111", "positions_angstrom": [[9.839, 9.425, 14.44], [4.583, 10.281, 6.301], [4.431, 6.128, 10.757], [2.05, 8.643, 12.393], [0.778, 9.443, 11.769], [8.428, 3.95, 10.209], [7.96, 3.932, 8.686], [3.571, 0.845, 5.543], [2.392, 4.998, 7.805], [2.352, 7.225, 18.099], [5.632, 6.834, 9.843], [7.172, 7.92, 14.035], [2.43, 1.911, 6.06], [2.925, 6.062, 17.036], [4.798, 3.01, 10.614], [3.247, 0.52, 10.069], [4.439, 0.126, 7.904], [2.615, 1.261, 11.409], [9.932, 1.533, 7.559], [0.369, 3.926, 13.683], [7.234, 1.022, 11.157], [4.365, 6.739, 12.204], [4.771, 2.489, 9.081], [2.973, 2.4, 13.889], [4.992, 4.599, 10.807], [3.667, 1.329, 8.705], [3.019, 6.212, 9.967], [2.744, 3.464, 5.631], [8.448, 7.494, 6.857], [7.032, 8.012, 12.434], [3.42, 1.088, 12.831], [3.612, 7.319, 6.588], [3.71, 6.797, 15.748], [7.721, 10.218, 6.119], [0.664, 5.128, 5.939], [2.115, 6.365, 8.636], [6.062, 6.389, 8.326], [7.747, 0.925, 12.659], [2.249, 4.91, 6.18], [8.604, 1.15, 8.413], [9.87, 1.815, 5.955], [3.135, 2.809, 11.014], [0.21, 8.783, 10.338], [9.22, 6.516, 10.686], [9.361, 3.34, 5.618], [0.924, 1.578, 5.49], [7.606, 2.42, 8.228], [9.434, 7.773, 8.135], [8.337, 8.736, 5.817], [9.974, 7.493, 9.672], [4.711, 6.505, 7.466], [6.162, 2.392, 11.203], [7.852, 10.403, 7.732], [10.063, 9.446, 12.815], [9.651, 4.77, 6.361], [9.295, 4.494, 7.934], [0.65, 6.382, 9.22], [6.132, 10.405, 5.774], [3.072, 6.178, 5.531], [0.924, 5.386, 13.16], [4.128, 8.732, 6.001], [7.008, 7.414, 7.551], [8.808, 6.131, 6.027], [6.715, 4.896, 8.316], [2.352, 7.602, 7.597], [1.144, 0.568, 11.438], [8.712, 0.802, 5.376], [3.974, 3.614, 13.911], [2.51, 1.845, 7.687], [8.563, 1.036, 10.048], [0.484, 8.451, 15.109], [9.653, 3.652, 12.616], [8.664, 2.684, 24.158], [3.259, 7.909, 20.065], [5.858, 9.982, 19.09], [2.23, 9.576, 19.758], [1.846, 4.426, 18.576], [8.633, 4.435, 22.203], [7.011, 3.698, 13.796], [7.481, 6.473, 19.864], [0.979, 9.67, 24.231], [1.926, 2.604, 20.366], [4.868, 8.11, 18.65], [7.05, 1.217, 19.375], [4.788, 6.172, 22.688], [8.667, 9.676, 24.167], [8.631, 11.424, 22.211], [1.601, 5.544, 16.281], [5.908, 4.426, 22.391], [3.418, 2.677, 24.17], [8.636, 7.934, 22.202], [4.454, 2.803, 20.522], [0.663, 7.929, 22.402], [3.096, 4.258, 20.16], [4.134, 5.244, 17.828], [2.258, 1.187, 18.035], [3.419, 9.668, 24.158], [7.377, 7.926, 23.784], [9.892, 11.353, 18.308], [10.043, 6.18, 22.689], [3.308, 9.487, 16.324], [5.743, 10.148, 17.05], [7.372, 4.43, 23.784], [3.384, 7.906, 22.21], [5.032, 8.368, 16.42], [3.04, 11.538, 20.075], [10.044, 9.675, 22.7], [3.378, 11.429, 22.213], [3.379, 4.417, 22.204], [3.417, 6.163, 24.164], [10.044, 2.678, 22.696], [0.977, 2.678, 24.226], [0.974, 6.178, 24.222], [7.375, 11.428, 23.792], [6.392, 2.466, 17.993], [2.033, 6.248, 20.416], [0.656, 4.428, 22.405], [2.128, 11.424, 23.801], [6.228, 9.673, 24.215], [0.657, 11.425, 22.418], [8.902, 7.959, 20.084], [5.822, 6.145, 18.794], [6.222, 6.177, 24.213], [9.9, 0.353, 15.16], [8.664, 6.184, 24.154], [0.688, 6.04, 18.912], [3.816, 0.905, 16.786], [4.605, 11.544, 18.738], [4.636, 9.666, 20.638], [2.127, 7.92, 23.794], [8.927, 11.29, 19.965], [9.928, 9.653, 20.647], [4.787, 2.677, 22.693], [7.675, 9.331, 19.468], [6.225, 2.683, 24.217], [10.114, 7.73, 18.511], [8.386, 8.737, 14.712], [4.795, 9.672, 22.691], [8.518, 4.564, 20.021], [5.903, 11.427, 22.407], [2.6, 1.709, 15.316], [2.128, 4.424, 23.792], [5.909, 7.922, 22.393], [4.602, 6.117, 20.471], [7.177, 6.346, 14.349], [1.911, 7.079, 14.234], [9.36, 2.735, 20.442], [9.661, 4.733, 18.442], [7.692, 2.597, 16.597], [5.645, 4.654, 15.373], [5.757, 8.642, 14.563], [6.765, 4.244, 18.867], [10.25, 3.524, 15.076], [6.242, 10.374, 10.651], [8.426, 2.147, 14.398], [0.224, 4.334, 10.664], [4.947, 2.578, 16.642], [0.396, 2.894, 17.337], [1.539, 2.849, 13.234], [7.42, 5.317, 12.16], [9.898, 6.088, 20.581], [4.944, 9.202, 12.145], [6.232, 6.814, 16.958], [0.873, 9.566, 17.45]]}, "run_times": ["melt and quench of 2 cells with the learned potential PET-MAD, 64 runs (164 atoms): 3,180 to 7,196 s each on 4 vCPUs (AMD EPYC).", "r²SCAN relaxation in VASP, 128 runs (164 atoms): 1,221 to 12,076 s each on 16 vCPUs (AMD EPYC, Intel Xeon).", "HSE06 single point in VASP, 4 runs (164 atoms): 1,514 to 2,201 s each on 16 vCPUs (AMD EPYC)."]}